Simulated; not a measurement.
{"formula": "KNaBeCl4", "space_group": "P2_1/m", "property": "relaxed structure and formation energy", "method": {"name": "r²SCAN+rVV10", "program": "dft"}, "notes": ["A learned potential took the relaxation's first steps, and DFT finished it. No distortion of lower symmetry was looked for, except any that an order of spins or orbitals brings, so the crystal may be unstable against one.", "The hull is built from a list of measured and predicted phases of these elements, in the same method. Most of those were relaxed by a learned potential and then loosely by DFT, which in a few left the potential's cell as it was.", "A label such as Cl1 counts that element's sites, in the structure's order.", "The formation energy is relative to bcc K, bcc Na, hcp Be and Cl₂ molecules.", "Our list of phases has no other structure of this formula, so none was compared.", "The gap of a halide in r²SCAN+rVV10 is typically 25 to 35% too narrow, by our tests."], "structure": {"cell": {"a": 6.302, "b": 6.659, "c": 8.217, "beta": 108.56}, "sites": [["K", "2e", 0.2243, 0.25, 0.4297], ["Na", "2e", 0.2799, 0.25, 0.9518], ["Be", "2e", 0.7133, 0.25, 0.8131], ["Cl", "2e", 0.9008, 0.25, 0.6519], ["Cl", "2e", 0.9069, 0.25, 0.0599], ["Cl", "4f", 0.4936, 0.5079, 0.2346]], "relaxed_in": "r²SCAN+rVV10", "before_relaxation": {"source": "a calculated one from the Alexandria database", "space_group": "P2_1/m", "cell": {"a": 6.516, "b": 6.87, "c": 8.387, "beta": 107.95}, "sites": [["K", "2e", 0.2269, 0.25, 0.4311], ["Na", "2e", 0.2837, 0.25, 0.951], ["Be", "2e", 0.7239, 0.25, 0.8142], ["Cl", "2e", 0.9073, 0.25, 0.6561], ["Cl", "2e", 0.9125, 0.25, 0.0556], ["Cl", "4f", 0.4774, 0.5142, 0.2298]]}}, "values": {"formation_energy_eV_per_atom": -2.04, "energy_above_hull_meV_per_atom": 2, "cohesive_energy_eV_per_atom": 3.64, "band_gap_eV": 6.16, "gap_is_direct": true, "least_direct_gap_eV": 6.16, "density_g_per_cm3": 2.16, "volume_Å3_per_atom": 23.35, "magnetic_order": "none", "dimensions_of_bonding": 3, "is_polar": false, "nearest_neighbours_Å": {"Be–Cl": 2.01, "Na–Cl": 2.77, "K–Cl": 3.06}, "neighbours": {"K": "8 Cl at 3.06 to 3.44 Å [1 more Cl at 4.07 Å]", "Na": "8 Cl (6 at 2.77 to 2.89 and 2 at 3.52 Å) and 2 Be at 3.28 and 3.38 Å [1 more Cl at 3.76 Å]", "Be": "4 Cl (1 at 2.01, 2 at 2.03 and 1 at 2.04 Å) [BeCl₄ tetrahedron, angles 105 to 111°]", "Cl1": "1 Be at 2.04 Å, 1 Na at 2.83 Å and 3 K (1 at 3.14 and 2 at 3.44 Å)", "Cl2": "1 Be at 2.01 Å, 3 Na (1 at 2.77 and 2 at 3.52 Å) and 1 K at 3.06 Å", "Cl3": "1 Be at 2.03 Å, 2 Na at 2.86 and 2.89 Å and 2 K at 3.18 and 3.20 Å"}, "shortest_distances_of_other_pairs_Å": {"K–Be": 3.64}, "lowest_mixture_of_other_formulas": [{"formula": "K2BeCl4", "space_group": "Pnma", "share_of_atoms": 0.5, "formation_energy_eV_per_atom": -2.112, "structure_is_from": "the Materials Project"}, {"formula": "Na2BeCl4", "space_group": "Pnma", "share_of_atoms": 0.5, "formation_energy_eV_per_atom": -1.972, "structure_is_from": "the Materials Project"}], "energy_above_that_mixture_meV_per_atom": 2}, "notes_on_the_results": {"notes": ["Through its 8 Cl, Na shares edges with 4 Na and 4 Be, and corners with 2 Na. Through its 4 Cl, Be shares edges with 4 Na. That count leaves out K.", "No moments survive from a start with parallel spins.", "The band gap is direct, at Γ."], "on_the_method": {"known_error": "On compounds with a large volume per atom in our tests, it missed measured formation enthalpies by 0.06 eV per atom and volumes by 1.7% on average. Its competing phases and elements may have used any of our builds. Put on one zero, their energies agreed within 0.13 meV per atom in nine of ten, but about one magnetic run in fifty ended in another state."}}, "run_times": {"relaxation_and_ground_state": ["The learned potential PET-MAD, first guess at the structure, which DFT may not use (14 atoms): 11 s on 4 vCPUs (Intel Xeon).", "r²SCAN+rVV10 single point (14 atoms, 30 k-points, spin-polarised): 14 s on 4 vCPUs (AMD EPYC).", "r²SCAN+rVV10 single point (14 atoms, 120 k-points): 7 s on 16 vCPUs (AMD EPYC).", "r²SCAN+rVV10 relaxation (14 atoms, 30 k-points, 5 steps): 8 s on 16 vCPUs (AMD EPYC).", "r²SCAN+rVV10 single point with band energies (14 atoms, 30 k-points, bands at 75 k-points): 8 s on 16 vCPUs (AMD EPYC).", "r²SCAN+rVV10 single point with band energies (14 atoms, 30 k-points, bands at 5 k-points): 10 s on 4 vCPUs (AMD EPYC).", "Together these used 8.5 vCPU-minutes."]}}